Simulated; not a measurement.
{"formula": "Pd5CuZn4", "space_group": "P4/mmm", "property": "relaxed structure and formation energy", "method": {"name": "r²SCAN", "program": "dft", "known_error": "On alloys and other crystals with few anions or none in our tests, it missed measured formation enthalpies by 0.05 eV per atom and volumes by 1.5% on average. Its competing phases and elements may have used any of our builds. Put on one zero, their energies agreed within 0.13 meV per atom in nine of ten, but about one magnetic run in fifty ended in another state."}, "notes": ["A learned potential took the relaxation's first steps, and DFT finished it. No distortion of lower symmetry was looked for, except any that an order of spins or orbitals brings, so the crystal may be unstable against one.", "The hull is built from a list of measured and predicted phases of these elements, in the same method. Most of those were relaxed by a learned potential and then loosely by DFT, which in a few left the potential's cell as it was.", "In our tests the cohesive energies of 22 transition metals missed by 0.4 eV per atom on average, and a compound carries its elements' errors in proportion.", "The states at the Fermi level are averaged over about 0.1 eV.", "A label such as Pd1 counts that element's sites, in the structure's order.", "The formation energy is relative to fcc Pd (ferromagnetic in r²SCAN, unlike the real metal; the moments lower that metal by about 10 meV per Pd atom), fcc Cu and hcp Zn.", "Our list of phases has no other structure of this formula, so none was compared."], "caution": "Some of these results are doubtful; see the notes after them.", "values": {"formation_energy_eV_per_atom": -0.516, "energy_above_hull_meV_per_atom": 12, "cohesive_energy_eV_per_atom": 3.54, "band_gap_eV": 0.0, "states_at_fermi_level_per_eV_per_atom": 0.27, "unenhanced_sommerfeld_coefficient_mJ_per_K2_per_mol_of_atoms": 0.64, "density_g_per_cm3": 10.35, "volume_Å3_per_atom": 13.76, "magnetic_order": "none", "dimensions_of_bonding": 3, "is_polar": false, "nearest_neighbours_Å": {"Pd–Zn": 2.59, "Pd–Cu": 2.61}, "neighbours": {"Pd1": "8 Zn at 2.62 Å and 6 Pd (2 at 2.95 and 4 at 3.06 Å)", "Pd2": "8 Zn (4 at 2.62 and 4 at 2.64 Å) and 6 Pd (1 at 2.93, 1 at 2.95 and 4 at 3.06 Å)", "Pd3": "4 Zn at 2.59 Å, 4 Cu at 2.61 Å and 6 Pd (1 at 2.90, 1 at 2.93 and 4 at 3.06 Å)", "Cu": "8 Pd at 2.61 Å, 2 Zn at 2.87 Å and 4 Cu at 3.06 Å", "Zn1": "8 Pd at 2.62 Å and 6 Zn (1 at 2.96, 1 at 2.98 and 4 at 3.06 Å)", "Zn2": "8 Pd (4 at 2.59 and 4 at 2.64 Å), 1 Cu at 2.87 Å and 5 Zn (1 at 2.98 and 4 at 3.06 Å)"}, "lowest_mixture_of_other_formulas": [{"formula": "Pd6CuZn5", "space_group": "Cmmm", "share_of_atoms": 0.9, "formation_energy_eV_per_atom": -0.54, "structure_is_from": "Alexandria"}, {"formula": "Pd2CuZn", "space_group": "Fm-3m", "share_of_atoms": 0.1, "formation_energy_eV_per_atom": -0.421, "structure_is_from": "the Materials Project"}], "energy_above_that_mixture_meV_per_atom": 12}, "structure": {"cell": {"a": 3.064, "c": 14.655}, "sites": [["Pd", "1a", 0, 0, 0], ["Pd", "2g", 0, 0, 0.2011], ["Pd", "2g", 0, 0, 0.4011], ["Cu", "1d", 0.5, 0.5, 0.5], ["Zn", "2h", 0.5, 0.5, 0.1009], ["Zn", "2h", 0.5, 0.5, 0.3045]], "relaxed_in": "r²SCAN", "before_relaxation": {"source": "a calculated one from the Alexandria database", "space_group": "P4/mmm", "cell": {"a": 3.119, "c": 14.742}, "sites": [["Pd", "1a", 0, 0, 0], ["Pd", "2g", 0, 0, 0.201], ["Pd", "2g", 0, 0, 0.4012], ["Cu", "1d", 0.5, 0.5, 0.5], ["Zn", "2h", 0.5, 0.5, 0.1009], ["Zn", "2h", 0.5, 0.5, 0.3042]]}}, "notes_on_the_results": {"notes": ["In a separate calculation of its elastic constants at 0 K, a strain lowered the structure's energy, so it came out mechanically unstable. These values are for it undistorted.", "The relaxed crystal is itself among the listed phases, one from Alexandria.", "No lower state came from starting with parallel spins."]}, "run_times": {"relaxation_and_ground_state": ["The learned potential PET-MAD, first guess at the structure, which DFT may not use (10 atoms): 11 s on 4 vCPUs (AMD EPYC).", "r²SCAN single point, 5 runs (10 atoms): from 11 s (256 k-points, light settings) to 21 s (676 k-points) on 4 vCPUs (AMD EPYC), summing to 78 s.", "r²SCAN relaxation (10 atoms, 288 k-points, 6 steps): 29 s on 4 vCPUs (AMD EPYC).", "r²SCAN single point with band energies (10 atoms, 324 k-points, bands at 169 k-points): 10 s on 16 vCPUs (AMD EPYC).", "Together these used 11 vCPU-minutes."]}}